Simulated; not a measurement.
{"formula": "TaPd5Ag2", "space_group": "I4/mmm", "property": "electric field gradients and quadrupole couplings", "method": {"name": "r²SCAN", "program": "our DFT code", "known_error": "In our tests on 74 crystals, 83 quadrupole couplings of various elements lay typically 10% from the measured ones, and within 25% four times in five, though small ones can be far off."}, "notes": ["The gradients are for atoms at rest. Vzz is the tensor's principal value of largest size. A coupling is the size of eQVzz/h, for the isotope's tabulated quadrupole moment Q (Stone, IAEA, INDC(NDS)-0833, 2021). A site's number counts its element's sites in the structure's order.", "Spin–orbit coupling is left out, which can move the gradients at and beside Ta. In our tests it moved some heavy elements' by next to nothing, and Bi's in Bi₂Se₃ by over half."], "caution": "Some of these results are doubtful; see the notes after them.", "structure": {"cell": {"a": 3.995, "c": 15.693}, "sites": [["Ta", "2a", 0, 0, 0], ["Pd", "2b", 0, 0, 0.5], ["Pd", "8g", 0, 0.5, 0.1183], ["Ag", "4e", 0, 0, 0.2532]], "relaxed_in": "r²SCAN", "starting_structure": "a guess, made by putting other elements into another crystal's structure, and relaxing or resizing it with learned potentials"}, "values": {"sites": {"Ta": {"Vzz_1e21_V_per_m2": -5.84, "asymmetry": 0.0, "isotope": "181Ta", "quadrupole_coupling_size_MHz": 448, "highest_NQR_line_MHz": 95.9}, "Pd1": {"Vzz_1e21_V_per_m2": -10.9, "asymmetry": 0.0, "Vzz_axis": "along c", "isotope": "105Pd", "quadrupole_coupling_size_MHz": 175, "highest_NQR_line_MHz": 52.4}, "Pd2": {"Vzz_1e21_V_per_m2": -7.64, "asymmetry": 0.05, "Vzz_axis": "at right angles to c", "isotope": "105Pd", "quadrupole_coupling_size_MHz": 122, "highest_NQR_line_MHz": 36.6}, "Ag": {"Vzz_1e21_V_per_m2": -1.12, "asymmetry": 0.0}}}, "ground_state": {"method": "r²SCAN", "program": "our DFT code", "energy_above_hull_meV_per_atom": 0, "magnetic_order": "none"}, "notes_on_the_results": {"notes": ["By Löwdin's projections, Pd1's d orbitals hold 9.26 electrons, and dxy + dx²−y² − (dxz + dyz)/2 − dz² is −0.11, with z along the axis of Vzz; Pd2's d orbitals hold 9.33 electrons, and dxy + dx²−y² − (dxz + dyz)/2 − dz² is −0.06, with z along the axis of Vzz. These counts move charge from anions to cations, so they compare only between sites with like neighbours, and to about 0.03 electron. A positive imbalance makes Vzz more positive, but uneven p orbitals, which aren't counted, often outweigh it.", "The gradient at Pd1 and Pd2 is what is left of large parts that cancel. In our repeats of gradients over 0.3 × 10²¹ V/m² that passed our other checks, our DFT code's and VASP's sizes differed by over a quarter at 3 of 36 sites of Pd and 12 of 55 of Pt.", "At Ta and Ag, a coarser mesh of k-points may change the gradient by up to a quarter, or by 0.04 × 10²¹ V/m² where it is small."]}, "run_times": {"this_property": ["Our DFT code, r²SCAN single point with electric field gradients (8 atoms, 3,087 k-points): 14 s on 16 vCPUs (AMD EPYC).", "Our DFT code, r²SCAN single point with electric field gradients (8 atoms, 1,600 k-points): 25 s on 4 vCPUs (AMD EPYC).", "Our DFT code, r²SCAN single point (8 atoms, 800 k-points): 26 s on 4 vCPUs (AMD EPYC).", "Together these used 7.1 vCPU-minutes."]}}